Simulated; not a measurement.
{"formula": "MoMnFe", "space_group": "R-3m", "property": "plasma frequency and Fermi velocity", "method": {"name": "r²SCAN", "program": "The DFT code and BoltzTraP2 26.3.1", "known_error": "In our tests on 28 metals, its plasma frequencies missed the measured ones by 13% in the median and were mostly too high, most of all in the magnets Fe and FeSn, at 1.7 and 2.6 times the measured."}, "notes": ["BoltzTraP2 interpolated the bands from 1990 irreducible k-points. The sums over the Fermi surface are at 300 K, without spin–orbit coupling, averaged over magnetic domains. The plasma frequency is Drude's, unscreened. All electrons are taken to have one mean free path λ, which isn't calculated. Correlations that make electrons heavier are left out.", "These are the figures of the magnetic order that is given, and can change much with that order.", "The remaining notes are on the crystal's structure and ground state.", "r²SCAN puts the magnetic metals Cr, Fe and Co too low in energy beside many of their compounds, so one that has been made can seem unstable, most of all where that element is among its competing phases.", "r²SCAN can give a metal moments that are too large, or that the real one lacks, and can choose the wrong order.", "r²SCAN's large moments on Mn made several metals' volumes over 5% too large in our tests."], "caution": "The crystal's structure or ground state is in some doubt; see the notes after the results.", "structure": {"cell": {"a": 4.743, "c": 35.681}, "sites": [["Mo", "6c", 0, 0, 0.2362], ["Mo", "6c", 0, 0, 0.3185], ["Mo", "6c", 0, 0, 0.4588], ["Mn", "3a", 0, 0, 0], ["Mn", "6c", 0, 0, 0.1101], ["Mn", "9d", 0.5, 0, 0.5], ["Fe", "18h", 0.1604, 0.8396, 0.6112]], "relaxed_in": "r²SCAN", "starting_structure": "a calculated one from the Open Quantum Materials Database"}, "values": {"plasma_frequency_eV": 2.27, "rms_fermi_velocity_1e5_m_per_s": 1.73, "resistivity_times_mean_free_path_1e-16_ohm_m2": 18.1, "lowest_plasma_frequency_eV": 1.8, "highest_plasma_frequency_eV": 2.47, "resistivity_times_mean_free_path_along_best_axis_1e-16_ohm_m2": 15.8, "resistivity_times_mean_free_path_along_worst_axis_1e-16_ohm_m2": 25.9, "spin_polarisation_of_current_percent": 3}, "ground_state": {"method": "r²SCAN", "program": "dft", "energy_above_hull_meV_per_atom": 149, "magnetic_order": "ferrimagnetic"}, "notes_on_the_results": {"notes": ["The plasma frequency is 2.47 eV in the ab plane and 1.80 along c, with a root mean square of 2.27.", "The resistivity times λ is 15.8 × 10⁻¹⁶ Ω m² in the ab plane and 25.9 along c, with a harmonic mean of 18.1.", "The mean plasma frequency is 1.63 eV for the majority spin and 1.58 eV for the minority spin, which add in squares. In these sums the two spins have 0.35 and 0.50 states per eV and atom, with root-mean-square velocities of 1.94 and 1.57 × 10⁵ m/s. With one relaxation time, the current's spin polarisation is 3%, in favour of the majority spin.", "The remaining notes are on the crystal's structure and ground state.", "In its magnetic order, a distortion strains the crystal by up to 1.0% and shifts atoms by up to 0.08 Å, which is averaged out in the structure that is given."]}, "run_times": {"this_property": ["r²SCAN single point with band energies, 15 runs (18 atoms, 384 k-points, spin-polarised): from 68 s (bands at 86 k-points) to 3.1 min (bands at 320 k-points) on 16 vCPUs (Intel Xeon), summing to 28 min.", "BoltzTraP2, band interpolation and Boltzmann transport, 4 runs (18 atoms, 22 bands): from 8 s (86 irreducible k-points) to 23 s (1,990 irreducible k-points) on 4 vCPUs (Intel Xeon), summing to 48 s.", "Together these used 7.6 vCPU-hours."]}}